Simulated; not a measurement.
{"formula": "CuAuAl2Te4", "space_group": "I-4", "property": "lattice thermal conductivity", "of": {"temperature_K": 600}, "method": {"name": "the phonons' Boltzmann equation with three-phonon, four-phonon and isotope scattering, and wave-like tunnelling between branches, on forces from r²SCAN+rVV10", "program": "The DFT code, phono3py 4.13 and FourPhonon 1.3, with our own scripts for the force constants", "known_error": "In our tests near 300 K, some in PBEsol, crystals that were too anharmonic for this method or had imaginary modes came out at 0.3 to 4 times the measured value."}, "notes": ["Cu and Au are ordered here on sites with like surroundings, over which a real sample may mix them at random. The conductivity is the ordered model's. Scattering by disorder is left out, so the disordered alloy's may be several times lower, above all where it mixes unlike masses.", "Wavevectors q are in the reciprocal axes of the conventional cell.", "The values leave out spin–orbit coupling.", "The remaining notes are on the crystal's structure and ground state.", "r²SCAN+rVV10 puts Cu's and Ag's filled d levels too high, so such a compound's gap is typically 0.6 to 1.1 eV too narrow, and can close.", "With spin–orbit coupling a gap in r²SCAN+rVV10 is usually too narrow, so it needn't be nearer the real one than the gap without."], "caution": "Some of these results are doubtful; see the notes after them.", "values": {"conductivity_W_per_m_K": null}, "structure": {"cell": {"a": 6.12, "c": 12.072}, "sites": [["Cu", "2a", 0, 0, 0], ["Au", "2c", 0, 0.5, 0.25], ["Al", "2b", 0, 0, 0.5], ["Al", "2d", 0, 0.5, 0.75], ["Te", "8g", 0.2388, 0.2521, 0.88]], "relaxed_in": "r²SCAN+rVV10", "starting_structure": "a calculated one from the Open Quantum Materials Database"}, "ground_state": {"method": "r²SCAN+rVV10", "program": "dft", "energy_above_hull_meV_per_atom": 24, "magnetic_order": "none"}, "notes_on_the_results": {"notes": ["The conductivity isn't settled, since at 600 K the calculated widths of its phonons are on average 9.1% of their frequencies, and we trust this perturbation theory only up to 8%. Without four-phonon scattering, whose calculated rates are unsure once they are so high, the mean width would be 5.1%. The fitted force constants give no imaginary phonon.", "The solution itself came to 0.67 W/(m K), as a mean over directions. That and the figures below may be far off, and count as no values. In our tests, crystals that were too anharmonic mostly came out at 0.4 to 0.9 times their measured conductivities, but CuI at 4 times. The force constants were fitted to the forces in 178 randomly displaced supercells, with Born charges found by perturbation theory with r²SCAN.", "By direction, the solution came to 0.72 W/(m K) in the plane of a and b, and 0.56 along c.", "The heat capacity is 1.44 MJ/(m³ K). In displacements as large as classical thermal motion's, the cubic forces are 30% of the harmonic ones. The strongest bonds set that figure, which says little of a loosely held atom. Over all the modes, most of which carry little heat, the phonons' widths are on average 9.1% of their frequencies, and would be 5.1% without four-phonon scattering. Four-phonon collisions make 41% of the scattering of those that carry the heat.", "Half of the heat is carried by phonons below 20 cm⁻¹, and nine tenths below 86, in a spectrum that reaches 332 and whose widest gap runs from 167 to 281. Half is carried by free paths of over 12 nm, in modes that hold 0.33% of the heat capacity. Half is carried by phonons that are faster than 1.5 km/s, and half by those that live longer than 8.5 ps. These medians follow whichever modes still carry the heat, so more scattering can raise them.", "By frequency, in steps of 20 cm⁻¹ from zero, the shares of the heat are 50, 8, 20, 10, 6 and 1%, with 4% above 120. By branch, counted from the lowest at each wavevector, the first 6 carry 33, 17, 8, 10, 7 and 5%, and the other 18 together 20%.", "These are the 8 modes with the largest shares of the heat on this mesh of 1,210 wavevectors, each with its number of equivalent wavevectors, its frequency, speed and lifetime, and their joint share: branch 1 at q = (1/11, 0, 0), ×4, 11 cm⁻¹, 2.1 km/s, 140 ps, 12.4%; branch 1 at q = (1/11, 0, 1/5), ×8, 11 cm⁻¹, 1.4 km/s, 82 ps, 6.1%; branch 2 at q = (1/11, 0, 0), ×4, 11 cm⁻¹, 2.0 km/s, 69 ps, 5.4%; branch 1 at q = (1/11, 1/11, 0), ×4, 11 cm⁻¹, 1.5 km/s, 100 ps, 3.9%; branch 3 at q = (1/11, 0, 0), ×4, 17 cm⁻¹, 3.3 km/s, 16 ps, 3.5%; branch 3 at q = (0, 0, 1/5), ×2, 19 cm⁻¹, 3.2 km/s, 22 ps, 2.6%; branch 1 at q = (1/11, 1/11, 1/5), ×8, 15 cm⁻¹, 1.5 km/s, 34 ps, 2.4%; branch 2 at q = (1/11, 1/11, 0), ×4, 16 cm⁻¹, 2.0 km/s, 30 ps, 2.2%. The modes nearest Γ also stand for the longer waves that the mesh misses, so their shares, and those of the lowest frequencies, depend on the mesh. The four-phonon rates are sampled at random, so the lifetime and share of a mode that is scattered mostly that way can be far off.", "It would be 62% higher without four-phonon scattering, the same with one isotope of each element, and the same by relaxation times, which treat every collision as resisting the flow. Tunnelling between modes gives 20% of it, or 0.14 W/(m K), which is left out of the shares of the heat above. Our own correction for the longest sound waves, which phono3py's mesh samples poorly, gives 14% of the conductivity. In grains of 100 nm, whose walls scatter every phonon, it is 0.50 W/(m K), or 75% as much. That includes 0.14 W/(m K) of tunnelling, which was calculated again with the walls' scattering added to the modes' widths. Of the heat in those grains, tunnelling aside, half is carried below 48 cm⁻¹ and nine tenths below 94, and the lowest three branches carry 41%. With tunnelling, the conductivity within such a grain is 0.54 W/(m K) along a, 0.54 along b and 0.44 along c. Tunnelling isn't calculated again for the mean values without four-phonon scattering and with one isotope of each element, but is held at 0.14 W/(m K).", "By the fitted force constants, the lowest optical mode at Γ is 34 cm⁻¹, moving the atoms mostly perpendicular to c, with 47% of its kinetic energy on Au, 38% on Te and 11% on Cu; and the lowest mode of the waves that double the cell, at q = (1/2, 1/2, 0), is 26 cm⁻¹, moving the atoms mostly perpendicular to c, with 66% of its kinetic energy on Au and 29% on Te. Under 40 cm⁻¹ the fit can be off by tens of cm⁻¹, and can hide a weak instability. A mode can be low because its atoms are heavy, so these shares needn't show which atom is held most loosely.", "At 600 K its phonons are strongly damped. Heat then also shifts their frequencies, which is left out, and can change the value by a third or more.", "A separate calculation of its harmonic spectrum, by frozen waves, found no imaginary mode at its own wavevectors."]}, "run_times": {"this_property": ["Drawing of randomly displaced supercells: 2 s on 4 vCPUs (AMD EPYC).", "r²SCAN+rVV10 single point, 162 runs: from 7 s (32 atoms, 2×2×2 k-mesh) to 20 s (40 atoms, 12 k-points) on 16 vCPUs, summing to 31 min.", "r²SCAN+rVV10 single point, 20 runs (24 atoms, 9 k-points): 16 to 21 s each on 4 vCPUs (AMD EPYC), summing to 6.3 min.", "r²SCAN DFPT permittivity and Born charges with their ground state (8 atoms, 5×5×5 k-mesh, 7×7×7 k-mesh for the density and further k-points of its own for the field's response): 60 s on 16 vCPUs (AMD EPYC).", "phono3py and FourPhonon, phonon Boltzmann transport with three-phonon scattering and randomly sampled four-phonon processes, after a fit of force constants to given forces (8 atoms, 1,210 three-phonon q-points): 3.9 min on 16 vCPUs (Intel Xeon).", "Together these used 10 vCPU-hours."]}}